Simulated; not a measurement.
{"formula": "Ba2PdOsO6", "space_group": "C2/m", "property": "Bader charges", "method": {"name": "r²SCAN, with Bader's analysis of the density", "program": "our DFT code", "known_error": "In our tests on over 100 crystals, our DFT code's and VASP's mean charges of an element differed by 0.01 e in the median, and by about 0.3 e at most, in perchlorates, where our DFT code's match a calculation with all the electrons."}, "notes": ["Sites are numbered by element in the order of the structure's list, and are given only where an element's atoms differ by 0.05 e or more.", "A Bader charge is not an oxidation state: in a salt it's usually smaller, and in an alloy it also counts how the atoms share the space.", "Our own script averages the atoms' charges, and gives any maximum of the density on a bond between two like atoms of a non-metal or metalloid to those atoms.", "Electrons between the atoms, as in an electride, count as an atom's unless the density has a maximum there.", "The values leave out spin–orbit coupling.", "The remaining notes are on the crystal's structure and ground state.", "Without a U, r²SCAN can turn an insulating oxide or halide with moments into a metal.", "The magnetic orders were compared without spin–orbit coupling, which is strong on Os, and can change which is lowest.", "r²SCAN can give a metal moments that are too large, or that the real one lacks, and can choose the wrong order."], "structure": {"cell": {"a": 11.032, "b": 5.43, "c": 5.235, "beta": 109.92}, "sites": [["Ba", "4i", 0.2315, 0, 0.7192], ["Pd", "2a", 0, 0, 0], ["Os", "2d", 0, 0.5, 0.5], ["O", "4i", 0.3227, 0, 0.2526], ["O", "8j", 0.0539, 0.2518, 0.3025]], "relaxed_in": "r²SCAN", "starting_structure": "a calculated one from the Alexandria database"}, "values": {"mean_charges_e": {"Ba": 1.59, "Pd": 0.89, "Os": 2.52, "O": -1.1}, "charges_of_unlike_sites_e": {"O1": -1.19, "O2": -1.05}, "mean_basin_volumes_Å3": {"Ba": 22.3, "Pd": 16.9, "Os": 10.1, "O": 12.7}}, "ground_state": {"method": "r²SCAN", "program": "our DFT code", "energy_above_hull_meV_per_atom": 47, "magnetic_order": "antiferromagnetic"}, "run_times": {"this_property": ["Our DFT code, r²SCAN single point with Bader charges (20 atoms, 320 k-points, spin-polarised): 2.1 min on 16 vCPUs (Intel Xeon)."]}}